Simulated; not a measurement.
{"formula": "BaGaSnH", "space_group": "P3m1", "property": "point defect", "of": {"defect": "Mg on Ga's site"}, "method": {"name": "HSE06 supercell at one k-point, with the atoms held where r²SCAN left them after a search in PBEsol, and corrected for its size", "program": "VASP 6.6.1, with our DFT code for the band gap and the permittivities, and pydefect 0.10.1 for the correction"}, "notes": ["Charges from +3 to −1 were calculated, in a supercell of 48 atoms whose images lie 10.6 Å apart. There, at one mean-value k-point, away from Γ, VASP relaxed 18 defect structures with PBEsol, and then, with r²SCAN, the best at each charge that the defect held. A relaxation stops, often at its first step in the second functional, once it is predicted to gain under 4 meV more in the first or 8 meV in the second, and that gain is counted. One that runs out of steps may have up to 50 meV left. The size correction (after Kumagai and Oba) uses a static permittivity of 16 to 22 by axis. Across a direct gap of only 0.55 eV that permittivity may be too large, and so the correction too small.", "Only the nearest neighbours are listed, so longer bonds may be left out.", "A shallow level's depth isn't the hybrid's own, since the model takes its mass and permittivity from the study in r²SCAN.", "The remaining notes are on the crystal's structure and ground state.", "With spin–orbit coupling a gap in r²SCAN is usually too narrow, so it needn't be nearer the real one than the gap without."], "caution": "Some of these results are doubtful; see the notes after them.", "values": {"host_band_gap_eV": 0.82, "stable_charges": [0, -1], "transition_levels": [{"charges": "0/-1", "above_valence_band_eV": 0.0, "below_conduction_band_eV": 0.82, "kind": "shallow acceptor"}]}, "structure": {"cell": {"a": 4.561, "c": 5.387}, "sites": [["Ba", "1a", 0, 0, 0], ["Ga", "1b", "1/3", "2/3", 0.4172], ["Sn", "1c", "2/3", "1/3", 0.5419], ["H", "1b", "1/3", "2/3", 0.0985]], "relaxed_in": "r²SCAN", "starting_structure": "a calculated one from the Materials Project"}, "ground_state": {"method": "r²SCAN", "program": "our DFT code", "energy_above_hull_meV_per_atom": 0, "magnetic_order": "none"}, "notes_on_the_results": {"notes": ["VASP then ran HSE06 on three of the defect's structures and on the perfect cell, with the atoms held. Those are the states that were stable in r²SCAN or might become so, and the hybrid hasn't tested any other charge. The valence-band top is the perfect cell's highest level, moved by r²SCAN's step from its k-point to the true top, and the gap of 0.8 eV is HSE06's by our DFT code. These values leave out spin–orbit coupling, which narrows the ground state's gap by 0.13 eV.", "As the Fermi level rises through the gap, the defect's charge goes from 0 to −1. (0/−1) is shallow: no deeper state of its hole was found, and a hydrogen-like model with a calculated band mass of 0.22 free-electron masses binds it by under 0.01 eV. No positive state was found to be stable in the gap (though the crossing (+1/−1) lies only 0.14 eV inside the valence band).", "Counting from the valence-band top, the study from r²SCAN's energies, in the same gap, has (0/−1) shallow, under 0.01 eV from the valence-band top by a hydrogen-like model.", "At a charge of −1, it has 1 H at 1.89 Å and 3 Sn at 2.79 Å, where Ga had 1 H at 1.72 Å and 3 Sn at 2.72 Å.", "At a charge of +1, HSE06 leaves a force of 0.8 eV/Å, net of any in the perfect cell, on an atom of a localised state that misses being stable by 0.28 eV, so that state might gain up to some tenths of an eV by relaxing.", "The remaining notes are on the crystal's structure and ground state.", "At its size, the gap in r²SCAN is typically 20 to 40% too narrow, by our tests, and can be under half the real one."], "on_the_method": {"known_error": "Only two deep acceptors' levels were checked, which were 0.06 and 0.13 eV deeper than measured."}}, "run_times": {"this_property": ["Our DFT code, r²SCAN single point (4 atoms, 5×5×5 k-mesh): 6 s on 4 vCPUs (Intel Xeon).", "Our DFT code, HSE06 single point (4 atoms, 144 k-points): 18 s on 16 vCPUs (Intel Xeon).", "Our DFT code, r²SCAN single point with band energies (4 atoms, 243 k-points, bands at 4 k-points): 8 s on 4 vCPUs (Intel Xeon).", "Our DFT code, r²SCAN DFPT Γ-point phonons, permittivity and Born charges with their ground state (4 atoms, 448 k-points, 1,183-point k-mesh for the density and further k-points of its own for the field's response): 34 s on 16 vCPUs (AMD EPYC).", "pydefect, finite-size charge corrections, 22 runs: 2 to 4 s each on 4 vCPUs, summing to 52 s.", "Its runs, timed or not, include those on the perfect crystal, and the semilocal search for the defect's structures."]}}